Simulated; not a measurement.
{"material": "amorphous Zr₁O₁.₇₁N₀.₁₉ on Si", "family": "amorphous insulators on silicon, germanium and other cubic channels", "design": {"channel": "Si", "host": "Zr", "guest": null, "share": 0.5, "nitrogen": 0.1}, "what": "one periodic stack of amorphous Zr₁O₁.₇₁N₀.₁₉ and Si(001), with two interfaces", "formula": "Zr38N8O80Si88", "method": "A stack is periodic, with two abrupt interfaces on Si(001), and has no native oxide, interlayer, hydrogen or fixed charge. The insulator has just enough extra anions to take the electrons of the faces' cut bonds. The insulator was melted and quenched between the faces by the learned potential PET-MAD, with every mass set to 25 u, under restraints that keep the channel whole, its back bonds free of anions, the anions apart and the film unpolarised. Then r²SCAN relaxed it for up to about eight steps at one k-point, with the channel's inner planes held, and lined up the two sides by the potentials at their atoms. The insulator's edges are medians over 6 cells of the glass alone, which PET-MAD quenched and r²SCAN relaxed. They are from PBE0 with 1/ε∞ of exact exchange, in one snapshot of PET-MAD's zero-point and 300 K vibrations. The channel's edges are HSE06's at r²SCAN's lattice, with the valence edge raised as spin–orbit coupling raises r²SCAN's. The code is our DFT code, but for the channel's lattice and spin–orbit shift and the glass's ε∞, which are VASP's.", "check_against_measurements": {"summary": "This method failed its check, against internal photoemission from one group on 12 channels and photoemission from seven groups on silicon. Between channels, a change in the insulator's conduction edge over the channel's valence edge was 0.68 eV off (root mean square), where 0.5 was allowed and predicting no change gives 0.70. A change of insulator was 0.69 eV off for electrons, against 0.64, and 0.87 for holes, against 0.92. Without silica, both were about twice as far off as predicting no change. Against internal photoemission, the conduction edges of insulators other than silica lay 0.5 eV too low on silicon, on average, and 0.5 eV too high on germanium. Barriers for holes were 0.7 eV too high on average, and Al₂O₃'s and HfO₂'s on silicon 0.9 to 2.3 eV too high. Nine of the alloy channels weren't compared, SiGe among them. The channel's gap, which the barrier for electrons subtracts, is unchecked, as are the density, the permittivity and the bonds.", "properties": {}}, "caveats": ["The potential feels no long-range field, and it sets where the ions near the interface end up, and so the interface's dipole. Melting eight pairs again in r²SCAN moved their mean barriers by up to 0.7 eV, and the standard errors leave that out.", "A stack has a gap if r²SCAN gives it over 0.3 eV at its one k-point. The others are averaged in, and the mean is unsound if they are the majority.", "By our own rule, a cell is partly crystallised if its cations' strongest Bragg peak is over half a perfect crystal's. Glassy ones have 0.15 to 0.4 of it, and some lie between.", "The hybrid's gaps of these glasses can miss those of real films by about 2 eV either way. Silica's is 9.9 eV against a measured 8.9 (Afanas'ev and Stesmans, 2000)."], "why_null": "On silicon, melts by this potential put the conduction edges of Al₂O₃, AlN and ZrO₂ 0.9 to 1.7 eV below those from internal photoemission, so such melts' barriers are left null where the cations are mostly Al or mostly Zr.", "against_photoemission": "This very pair wasn't compared. In the check's ZrO₂ on Si, the insulator's conduction edge over the channel's valence edge is 0.57 eV below the median of 3 series of measurements (whose values span 1.0 eV), and the barrier for holes is 0.30 eV above the median of 3 series of measurements (whose values span 0.6 eV). Nitrogen moves the valence edge, and this design may miss by another amount.", "this_stack": {"electron_barrier_ev": null, "hole_barrier_ev": null, "r2scan_gap_at_one_k_point_ev": 1.011}, "mean_of_all_stacks": {"electron_barrier_ev": null, "hole_barrier_ev": null, "percent_with_a_gap": 90.0}, "partly_crystallised": false, "strongest_bragg_peak_of_the_cations": 0.326, "mean_atom_of_the_channel_faces": {"bonds_to_insulator_anions": 2.0, "bonds_to_insulator_cations": 0.0, "bonds_along_the_face": 0.0, "share_with_under_four_bonds": 0.0}, "largest_force_left_ev_angstrom": 0.081, "quench_ps": 13.8, "structure_from_learned_potential": {"lattice_angstrom": [[10.88, 0.0, 0.0], [0.0, 10.88, 0.0], [0.0, 0.0, 29.631]], "sites_fractional": [["Si", 0.0196, 0.0338, 0.4633], ["Si", 0.2225, 0.2318, 0.4579], ["Si", 0.9851, 0.4804, 0.4644], ["Si", 0.2846, 0.7609, 0.4599], ["Si", 0.4811, 0.9773, 0.4605], ["Si", 0.7663, 0.2811, 0.4649], ["Si", 0.5329, 0.5229, 0.4481], ["Si", 0.7337, 0.728, 0.4532], ["Si", 0.1165, 0.3719, 0.4125], ["Si", 0.3729, 0.123, 0.4156], ["Si", 0.1247, 0.8742, 0.4205], ["Si", 0.3789, 0.6275, 0.4083], ["Si", 0.6363, 0.372, 0.4094], ["Si", 0.8718, 0.1311, 0.4175], ["Si", 0.6236, 0.8763, 0.4124], ["Si", 0.8832, 0.6201, 0.4135], ["Si", 0.9938, 0.2487, 0.367], ["Si", 0.2474, 0.9974, 0.3695], ["Si", 0.0042, 0.7528, 0.3697], ["Si", 0.2469, 0.4971, 0.3675], ["Si", 0.4986, 0.2475, 0.3684], ["Si", 0.7516, 0.0034, 0.3691], ["Si", 0.5034, 0.7536, 0.3647], ["Si", 0.7568, 0.5022, 0.3657], ["Si", 0.125, 0.125, 0.3213], ["Si", 0.375, 0.375, 0.3213], ["Si", 0.125, 0.625, 0.3213], ["Si", 0.375, 0.875, 0.3213], ["Si", 0.625, 0.125, 0.3213], ["Si", 0.875, 0.375, 0.3213], ["Si", 0.625, 0.625, 0.3213], ["Si", 0.875, 0.875, 0.3213], ["Si", 0.0, 0.0, 0.2754], ["Si", 0.25, 0.25, 0.2754], ["Si", 0.0, 0.5, 0.2754], ["Si", 0.25, 0.75, 0.2754], ["Si", 0.5, 0.0, 0.2754], ["Si", 0.75, 0.25, 0.2754], ["Si", 0.5, 0.5, 0.2754], ["Si", 0.75, 0.75, 0.2754], ["Si", 0.125, 0.375, 0.2295], ["Si", 0.375, 0.125, 0.2295], ["Si", 0.125, 0.875, 0.2295], ["Si", 0.375, 0.625, 0.2295], ["Si", 0.625, 0.375, 0.2295], ["Si", 0.875, 0.125, 0.2295], ["Si", 0.625, 0.875, 0.2295], ["Si", 0.875, 0.625, 0.2295], ["Si", 0.0, 0.25, 0.1836], ["Si", 0.25, 0.0, 0.1836], ["Si", 0.0, 0.75, 0.1836], ["Si", 0.25, 0.5, 0.1836], ["Si", 0.5, 0.25, 0.1836], ["Si", 0.75, 0.0, 0.1836], ["Si", 0.5, 0.75, 0.1836], ["Si", 0.75, 0.5, 0.1836], ["Si", 0.125, 0.125, 0.1377], ["Si", 0.375, 0.375, 0.1377], ["Si", 0.125, 0.625, 0.1377], ["Si", 0.375, 0.875, 0.1377], ["Si", 0.625, 0.125, 0.1377], ["Si", 0.875, 0.375, 0.1377], ["Si", 0.625, 0.625, 0.1377], ["Si", 0.875, 0.875, 0.1377], ["Si", 0.0037, 0.9983, 0.0892], ["Si", 0.2509, 0.2481, 0.0893], ["Si", 0.0044, 0.4978, 0.09], ["Si", 0.2484, 0.7542, 0.0911], ["Si", 0.5046, 0.996, 0.0912], ["Si", 0.7529, 0.2463, 0.0943], ["Si", 0.4983, 0.5018, 0.0924], ["Si", 0.7508, 0.7509, 0.0898], ["Si", 0.1319, 0.3748, 0.0407], ["Si", 0.3812, 0.1203, 0.0453], ["Si", 0.1347, 0.8811, 0.0406], ["Si", 0.3751, 0.6282, 0.0467], ["Si", 0.6304, 0.375, 0.0513], ["Si", 0.8751, 0.1276, 0.046], ["Si", 0.6273, 0.8737, 0.0417], ["Si", 0.8799, 0.6279, 0.0446], ["Si", 0.9705, 0.2764, 0.9997], ["Si", 0.2873, 0.9847, 0.9925], ["Si", 0.0304, 0.7261, 0.9989], ["Si", 0.2449, 0.5233, 0.9961], ["Si", 0.5288, 0.2352, 0.0047], ["Si", 0.7319, 0.0274, 0.9985], ["Si", 0.476, 0.7677, 0.9982], ["Si", 0.7656, 0.4807, 0.0043], ["O", 0.0708, 0.5792, 0.8692], ["O", 0.8745, 0.3818, 0.4768], ["O", 0.2373, 0.7445, 0.8931], ["O", 0.8808, 0.1133, 0.8364], ["Zr", 0.8023, 0.5703, 0.6374], ["Zr", 0.6112, 0.6361, 0.7272], ["O", 0.4166, 0.1849, 0.8407], ["O", 0.2385, 0.2791, 0.8929], ["Zr", 0.2768, 0.8833, 0.6337], ["O", 0.9673, 0.7138, 0.6971], ["N", 0.1294, 0.1309, 0.4865], ["Zr", 0.9743, 0.8521, 0.6508], ["O", 0.8489, 0.3461, 0.7784], ["Zr", 0.5177, 0.5012, 0.9317], ["O", 0.7955, 0.782, 0.4981], ["O", 0.1975, 0.9793, 0.7672], ["Zr", 0.8677, 0.8651, 0.5506], ["Zr", 0.3354, 0.5924, 0.6218], ["Zr", 0.0853, 0.1046, 0.5576], ["Zr", 0.5177, 0.0135, 0.8316], ["O", 0.3357, 0.1624, 0.6771], ["N", 0.3198, 0.5004, 0.9455], ["O", 0.0153, 0.973, 0.8863], ["N", 0.2498, 0.0786, 0.9474], ["N", 0.8914, 0.7258, 0.6048], ["O", 0.9668, 0.9933, 0.5991], ["O", 0.0854, 0.3536, 0.804], ["O", 0.9982, 0.2173, 0.9503], ["Zr", 0.1102, 0.1321, 0.9096], ["Zr", 0.5877, 0.3955, 0.5517], ["O", 0.5327, 0.27, 0.6926], ["O", 0.0462, 0.5286, 0.5113], ["O", 0.509, 0.4671, 0.7412], ["O", 0.6188, 0.9296, 0.6897], ["O", 0.8599, 0.9817, 0.6775], ["N", 0.4989, 0.2493, 0.5733], ["O", 0.0426, 0.1484, 0.7545], ["Zr", 0.3377, 0.8472, 0.7615], ["O", 0.2031, 0.2496, 0.5751], ["O", 0.8532, 0.3846, 0.8686], ["N", 0.6942, 0.9179, 0.579], ["O", 0.5422, 0.0334, 0.5054], ["O", 0.6933, 0.2598, 0.5133], ["O", 0.4395, 0.0032, 0.8957], ["Zr", 0.7565, 0.9577, 0.7372], ["O", 0.4817, 0.2984, 0.9562], ["Zr", 0.7553, 0.2615, 0.8381], ["Zr", 0.0511, 0.6417, 0.5725], ["Zr", 0.7086, 0.7594, 0.8252], ["O", 0.1894, 0.7265, 0.7462], ["O", 0.4007, 0.8566, 0.826], ["O", 0.681, 0.1275, 0.7339], ["O", 0.4863, 0.0267, 0.6206], ["O", 0.3256, 0.5577, 0.6875], ["Zr", 0.6884, 0.3277, 0.729], ["O", 0.6094, 0.614, 0.8017], ["O", 0.3813, 0.8694, 0.4748], ["O", 0.3167, 0.3672, 0.6367], ["O", 0.2407, 0.0211, 0.589], ["Zr", 0.0051, 0.3206, 0.7355], ["O", 0.6309, 0.624, 0.4683], ["O", 0.2712, 0.6647, 0.5026], ["O", 0.9858, 0.7729, 0.9495], ["O", 0.1298, 0.6177, 0.9851], ["Zr", 0.0429, 0.7739, 0.8862], ["O", 0.7504, 0.7581, 0.7516], ["O", 0.2833, 0.2627, 0.7508], ["Zr", 0.3908, 0.1794, 0.911], ["Zr", 0.1863, 0.0864, 0.7119], ["Zr", 0.4245, 0.812, 0.902], ["Zr", 0.2591, 0.5559, 0.8846], ["O", 0.6251, 0.1299, 0.9862], ["O", 0.1592, 0.1181, 0.8408], ["O", 0.518, 0.6963, 0.9504], ["O", 0.4391, 0.5174, 0.572], ["O", 0.7095, 0.4818, 0.592], ["O", 0.485, 0.4557, 0.4946], ["O", 0.8551, 0.2785, 0.6931], ["Zr", 0.5093, 0.4674, 0.8197], ["O", 0.4202, 0.7647, 0.616], ["O", 0.3485, 0.9352, 0.6943], ["O", 0.2, 0.5094, 0.5811], ["O", 0.9816, 0.4976, 0.6253], ["O", 0.6563, 0.691, 0.6587], ["O", 0.68, 0.5143, 0.9616], ["Zr", 0.369, 0.367, 0.7033], ["O", 0.7341, 0.1721, 0.6096], ["O", 0.0778, 0.2076, 0.6703], ["O", 0.7899, 0.9927, 0.9494], ["O", 0.4578, 0.0209, 0.7639], ["Zr", 0.3028, 0.4917, 0.5219], ["O", 0.0144, 0.5434, 0.7559], ["Zr", 0.9652, 0.7296, 0.768], ["O", 0.1339, 0.4188, 0.6943], ["Zr", 0.3551, 0.1859, 0.6071], ["O", 0.0465, 0.7936, 0.5407], ["O", 0.947, 0.0111, 0.5124], ["O", 0.9811, 0.2382, 0.5903], ["Zr", 0.6179, 0.0946, 0.564], ["O", 0.6591, 0.1172, 0.8685], ["O", 0.5777, 0.4017, 0.8771], ["Zr", 0.1098, 0.3547, 0.6241], ["Zr", 0.7983, 0.9885, 0.8836], ["O", 0.8636, 0.6374, 0.8153], ["O", 0.6197, 0.3202, 0.795], ["O", 0.8474, 0.8156, 0.8676], ["Zr", 0.9583, 0.4766, 0.8259], ["O", 0.8703, 0.3833, 0.9879], ["O", 0.6894, 0.9417, 0.8039], ["O", 0.6045, 0.8464, 0.874], ["O", 0.1243, 0.9506, 0.6706], ["Zr", 0.5038, 0.0758, 0.7011], ["Zr", 0.2506, 0.2688, 0.8188], ["Zr", 0.5909, 0.8513, 0.6277], ["O", 0.3222, 0.4479, 0.8277], ["Zr", 0.8845, 0.1481, 0.6413], ["O", 0.9274, 0.9193, 0.7609], ["Zr", 0.0387, 0.0081, 0.8088], ["Zr", 0.135, 0.6088, 0.6998], ["N", 0.1714, 0.7148, 0.6322], ["O", 0.0642, 0.8171, 0.8186], ["O", 0.4452, 0.6066, 0.8751], ["O", 0.2748, 0.3349, 0.4928], ["O", 0.4692, 0.7408, 0.7343], ["O", 0.7361, 0.4964, 0.7003], ["N", 0.379, 0.8692, 0.9717]]}, "structure_after_r2scan": {"lattice_angstrom": [[10.88, 0.0, 0.0], [0.0, 10.88, 0.0], [0.0, 0.0, 29.631]], "sites_fractional": [["Si", 0.0151, 0.0341, 0.4634], ["Si", 0.2178, 0.2335, 0.4596], ["Si", 0.9758, 0.4827, 0.4634], ["Si", 0.2802, 0.7635, 0.4598], ["Si", 0.4767, 0.9772, 0.461], ["Si", 0.7602, 0.2832, 0.4647], ["Si", 0.529, 0.5263, 0.4482], ["Si", 0.73, 0.7281, 0.4534], ["Si", 0.1131, 0.3734, 0.4139], ["Si", 0.3695, 0.1252, 0.4173], ["Si", 0.1207, 0.8753, 0.4209], ["Si", 0.375, 0.6299, 0.4086], ["Si", 0.6306, 0.3738, 0.4098], ["Si", 0.8678, 0.1322, 0.418], ["Si", 0.6207, 0.8775, 0.4134], ["Si", 0.8782, 0.622, 0.413], ["Si", 0.9929, 0.249, 0.3672], ["Si", 0.2468, 0.998, 0.3699], ["Si", 0.003, 0.7523, 0.3693], ["Si", 0.2454, 0.4964, 0.3677], ["Si", 0.4965, 0.2462, 0.3684], ["Si", 0.7501, 0.0026, 0.369], ["Si", 0.5029, 0.7534, 0.3648], ["Si", 0.7543, 0.5007, 0.3655], ["Si", 0.125, 0.125, 0.3213], ["Si", 0.375, 0.375, 0.3213], ["Si", 0.125, 0.625, 0.3213], ["Si", 0.375, 0.875, 0.3213], ["Si", 0.625, 0.125, 0.3213], ["Si", 0.875, 0.375, 0.3213], ["Si", 0.625, 0.625, 0.3213], ["Si", 0.875, 0.875, 0.3213], ["Si", 0.0, 0.0, 0.2754], ["Si", 0.25, 0.25, 0.2754], ["Si", 0.0, 0.5, 0.2754], ["Si", 0.25, 0.75, 0.2754], ["Si", 0.5, 0.0, 0.2754], ["Si", 0.75, 0.25, 0.2754], ["Si", 0.5, 0.5, 0.2754], ["Si", 0.75, 0.75, 0.2754], ["Si", 0.125, 0.375, 0.2295], ["Si", 0.375, 0.125, 0.2295], ["Si", 0.125, 0.875, 0.2295], ["Si", 0.375, 0.625, 0.2295], ["Si", 0.625, 0.375, 0.2295], ["Si", 0.875, 0.125, 0.2295], ["Si", 0.625, 0.875, 0.2295], ["Si", 0.875, 0.625, 0.2295], ["Si", 0.0, 0.25, 0.1836], ["Si", 0.25, 0.0, 0.1836], ["Si", 0.0, 0.75, 0.1836], ["Si", 0.25, 0.5, 0.1836], ["Si", 0.5, 0.25, 0.1836], ["Si", 0.75, 0.0, 0.1836], ["Si", 0.5, 0.75, 0.1836], ["Si", 0.75, 0.5, 0.1836], ["Si", 0.125, 0.125, 0.1377], ["Si", 0.375, 0.375, 0.1377], ["Si", 0.125, 0.625, 0.1377], ["Si", 0.375, 0.875, 0.1377], ["Si", 0.625, 0.125, 0.1377], ["Si", 0.875, 0.375, 0.1377], ["Si", 0.625, 0.625, 0.1377], ["Si", 0.875, 0.875, 0.1377], ["Si", 0.003, 0.9984, 0.0896], ["Si", 0.2499, 0.2494, 0.0897], ["Si", 0.0035, 0.4982, 0.0902], ["Si", 0.2468, 0.7557, 0.0909], ["Si", 0.5039, 0.9973, 0.0919], ["Si", 0.7516, 0.2474, 0.0947], ["Si", 0.4974, 0.5029, 0.0927], ["Si", 0.7505, 0.7509, 0.0903], ["Si", 0.1298, 0.3745, 0.0407], ["Si", 0.3806, 0.1225, 0.0462], ["Si", 0.1314, 0.8824, 0.0394], ["Si", 0.3741, 0.6293, 0.0469], ["Si", 0.629, 0.3768, 0.0516], ["Si", 0.874, 0.1278, 0.047], ["Si", 0.6263, 0.8747, 0.0426], ["Si", 0.8781, 0.6277, 0.0448], ["Si", 0.9673, 0.2756, 0.0006], ["Si", 0.2861, 0.9899, 0.9932], ["Si", 0.0257, 0.7257, 0.9984], ["Si", 0.2415, 0.525, 0.9972], ["Si", 0.5288, 0.236, 0.006], ["Si", 0.7301, 0.0289, 0.0006], ["Si", 0.4734, 0.7719, 0.9995], ["Si", 0.7646, 0.4807, 0.0046], ["O", 0.0709, 0.5768, 0.8709], ["O", 0.8675, 0.3837, 0.4777], ["O", 0.2366, 0.748, 0.8946], ["O", 0.8737, 0.1016, 0.8427], ["Zr", 0.7929, 0.566, 0.6363], ["Zr", 0.6075, 0.6338, 0.7279], ["O", 0.4077, 0.1924, 0.8398], ["O", 0.2352, 0.2826, 0.8934], ["Zr", 0.2696, 0.882, 0.634], ["O", 0.968, 0.7227, 0.7013], ["N", 0.1239, 0.1304, 0.4876], ["Zr", 0.9716, 0.8475, 0.6506], ["O", 0.8458, 0.3406, 0.7785], ["Zr", 0.5156, 0.5056, 0.9335], ["O", 0.7935, 0.7795, 0.4989], ["O", 0.1942, 0.978, 0.7692], ["Zr", 0.8608, 0.8652, 0.5511], ["Zr", 0.325, 0.5882, 0.6233], ["Zr", 0.0794, 0.1014, 0.5579], ["Zr", 0.505, 0.0252, 0.83], ["O", 0.3322, 0.1647, 0.678], ["N", 0.3177, 0.5018, 0.9468], ["O", 0.0494, 0.9633, 0.8863], ["N", 0.2517, 0.0893, 0.9492], ["N", 0.8818, 0.7238, 0.6056], ["O", 0.9596, 0.9927, 0.6003], ["O", 0.0792, 0.3593, 0.8021], ["O", 0.9944, 0.2114, 0.952], ["Zr", 0.1087, 0.1339, 0.9102], ["Zr", 0.5794, 0.394, 0.5507], ["O", 0.5314, 0.2708, 0.6919], ["O", 0.031, 0.5369, 0.5108], ["O", 0.5083, 0.4657, 0.7413], ["O", 0.6141, 0.9306, 0.6895], ["O", 0.8573, 0.976, 0.6793], ["N", 0.4919, 0.2484, 0.5744], ["O", 0.0371, 0.1428, 0.7551], ["Zr", 0.3414, 0.8498, 0.7609], ["O", 0.1932, 0.2474, 0.5766], ["O", 0.8546, 0.3793, 0.869], ["N", 0.6878, 0.9163, 0.5807], ["O", 0.5381, 0.0322, 0.5064], ["O", 0.6862, 0.2614, 0.5133], ["O", 0.4285, 0.008, 0.894], ["Zr", 0.7491, 0.9591, 0.7382], ["O", 0.4798, 0.3008, 0.9579], ["Zr", 0.7603, 0.2569, 0.8376], ["Zr", 0.0407, 0.6373, 0.5716], ["Zr", 0.6956, 0.7616, 0.8278], ["O", 0.2101, 0.7245, 0.7487], ["O", 0.4094, 0.858, 0.8256], ["O", 0.6753, 0.1284, 0.7354], ["O", 0.4799, 0.0263, 0.6209], ["O", 0.3191, 0.5525, 0.6892], ["Zr", 0.6851, 0.3275, 0.73], ["O", 0.6004, 0.6158, 0.8023], ["O", 0.3764, 0.8707, 0.4767], ["O", 0.3069, 0.3677, 0.6378], ["O", 0.2353, 0.0194, 0.589], ["Zr", 0.0007, 0.3136, 0.7358], ["O", 0.6275, 0.6249, 0.4697], ["O", 0.2615, 0.6675, 0.5026], ["O", 0.9756, 0.7682, 0.9489], ["O", 0.1285, 0.6205, 0.9848], ["Zr", 0.0446, 0.7773, 0.8869], ["O", 0.7445, 0.7594, 0.7539], ["O", 0.271, 0.2707, 0.7502], ["Zr", 0.3876, 0.1863, 0.9122], ["Zr", 0.1826, 0.0852, 0.713], ["Zr", 0.4208, 0.8173, 0.9034], ["Zr", 0.2584, 0.5584, 0.8858], ["O", 0.6252, 0.1318, 0.9865], ["O", 0.1399, 0.1347, 0.8401], ["O", 0.5159, 0.7013, 0.9518], ["O", 0.429, 0.5148, 0.573], ["O", 0.6947, 0.4824, 0.592], ["O", 0.478, 0.4584, 0.4946], ["O", 0.8481, 0.2739, 0.6938], ["Zr", 0.5065, 0.4659, 0.8206], ["O", 0.411, 0.7607, 0.6177], ["O", 0.3433, 0.9373, 0.694], ["O", 0.1908, 0.5095, 0.581], ["O", 0.9646, 0.4908, 0.6187], ["O", 0.6507, 0.6893, 0.6598], ["O", 0.6807, 0.5191, 0.9616], ["Zr", 0.3678, 0.3641, 0.7033], ["O", 0.7266, 0.1666, 0.6117], ["O", 0.0743, 0.2089, 0.6726], ["O", 0.7879, 0.9892, 0.9515], ["O", 0.4477, 0.0328, 0.7626], ["Zr", 0.2985, 0.4951, 0.5215], ["O", 0.016, 0.5616, 0.7622], ["Zr", 0.9412, 0.7323, 0.7714], ["O", 0.1054, 0.4302, 0.6929], ["Zr", 0.3467, 0.1866, 0.6074], ["O", 0.0441, 0.7991, 0.5463], ["O", 0.9413, 0.0091, 0.5124], ["O", 0.9734, 0.2337, 0.5925], ["Zr", 0.6099, 0.0915, 0.5653], ["O", 0.6447, 0.1234, 0.8679], ["O", 0.5692, 0.4057, 0.8791], ["Zr", 0.0972, 0.3553, 0.6241], ["Zr", 0.7667, 0.9848, 0.8863], ["O", 0.8449, 0.6311, 0.8191], ["O", 0.6191, 0.3216, 0.7965], ["O", 0.8469, 0.8307, 0.862], ["Zr", 0.9573, 0.4815, 0.828], ["O", 0.8686, 0.383, 0.9876], ["O", 0.6694, 0.941, 0.8034], ["O", 0.6111, 0.8561, 0.8802], ["O", 0.1195, 0.9525, 0.6708], ["Zr", 0.5007, 0.0779, 0.6996], ["Zr", 0.2423, 0.2757, 0.8191], ["Zr", 0.5834, 0.8469, 0.6287], ["O", 0.3194, 0.4517, 0.8288], ["Zr", 0.8779, 0.1428, 0.6427], ["O", 0.9158, 0.9261, 0.765], ["Zr", 0.0371, 0.0014, 0.8108], ["Zr", 0.133, 0.6157, 0.7054], ["N", 0.1626, 0.7134, 0.6355], ["O", 0.0586, 0.808, 0.8175], ["O", 0.4431, 0.6126, 0.8768], ["O", 0.268, 0.3338, 0.4966], ["O", 0.4717, 0.7453, 0.7326], ["O", 0.735, 0.4956, 0.7008], ["N", 0.3789, 0.8749, 0.9724]]}, "definitions": "The barrier for holes is the channel's valence edge less the insulator's, and that for electrons is the insulator's conduction edge less the channel's. By our own rule, the glass's valence edge passes over one filled level for every 20 anions, which in oxides usually puts it 0.2 to 0.7 eV under the highest, and with nitrogen can put it further. Its conduction edge passes over up to as many empty levels that are spread over fewer than ten atoms.", "run_times": ["r²SCAN and HSE06 on the channel's crystal in our DFT code (8 atoms): 26 s on 16 vCPUs (Intel Xeon).", "melt, quench and vibrations of the glass with PET-MAD, 6 runs (99 atoms): 1,173 to 2,043 s each on 4 vCPUs (AMD EPYC, Intel Xeon).", "r²SCAN relaxation of the glass in our DFT code, 6 runs (99 atoms): 108 to 392 s each on 16 vCPUs (AMD EPYC).", "levels of the glass in our DFT code, once with HSE06 and twice with dielectric-dependent PBE0, 6 runs (99 atoms): 217 to 528 s each on 16 vCPUs (AMD EPYC, Intel Xeon).", "melt and quench of the insulator on the channel with PET-MAD, 10 runs (214 atoms): 862 to 1,355 s each on 16 vCPUs (AMD EPYC, Intel Xeon).", "r²SCAN relaxation of the stack in our DFT code, 10 runs (214 atoms): 119 to 352 s each on 16 vCPUs (AMD EPYC, Intel Xeon)."]}